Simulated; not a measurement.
{"formula": "MgCrO4", "space_group": "Cmcm", "property": "surface energy and band edges", "of": {"face": "(1 1 0)", "termination": "O, with Cr at 1.68 Å and 2 O at 2.19 Å beneath it as cut"}, "method": {"name": "r²SCAN on a slab, with HSE06 for the band edges that are marked so", "program": "dft", "known_error": "In our tests on ten faces, ionisation energies were on average 0.4 eV off in HSE06 and 0.8 in r²SCAN, and up to 1.1 and 1.7 too low (MgO), and seven faces' affinities 0.3 and 0.4 eV off on average, and up to 0.9 and 1.2; the surface energy is untested."}, "notes": ["The band edges are the crystal's own, and leave out the face's states in the gap.", "The cut isn't flat, but goes round some atoms.", "The cut breaks 12.7 Mg–O (2.10 Å) bonds per nm², for the two new faces together.", "The slab is bare and stoichiometric. A learned potential (PET-OMat) chose its cut and starting positions, from which r²SCAN relaxed it, with its middle held. A reconstruction may have been missed.", "The remaining notes are on the crystal's structure and ground state.", "In a chromate or an alkali metal's vanadate, the gap in r²SCAN can be too wide, as four were by 15 to 23% in our tests."], "values": {"surface_energy_J_per_m2": 0.86, "ionisation_energy_eV": 9.95, "electron_affinity_eV": 7.27, "ionisation_energy_hse06_eV": 10.71, "electron_affinity_hse06_eV": 6.92, "gap_at_face_eV": 1.61, "filled_surface_states_above_valence_top_eV": 1.06, "tensile_surface_stress_averaged_over_directions_N_per_m": 0.2, "outer_atoms_move_out_from_slab_middle_A": {"O": -0.1}}, "structure": {"cell": {"a": 5.485, "b": 8.314, "c": 6.345}, "sites": [["Mg", "4a", 0, 0, 0], ["Cr", "4c", 0, 0.3587, 0.25], ["O", "8f", 0, 0.2467, 0.0438], ["O", "8g", 0.2479, 0.973, 0.25]], "relaxed_in": "r²SCAN", "starting_structure": "a calculated one from the Materials Project", "slab": {"atoms": 60, "thickness_A": 22.9, "surface_cell": {"a": 4.98, "b": 6.34, "gamma": 90.0}}}, "ground_state": {"method": "r²SCAN", "program": "dft", "energy_above_hull_meV_per_atom": 0, "magnetic_order": "none"}, "run_times": {"this_property": ["The learned potential PET-OMat, first guess at the structure, which DFT may not use (12 atoms): 8 s on 4 vCPUs (Intel Xeon).", "The learned potential PET-OMat, screening and relaxations of candidate slabs, 3 runs (at most 128 atoms): from 83 s (1 face) to 12 min (13 faces) on 16 vCPUs, summing to 15 min.", "r²SCAN relaxation in a fixed cell (60 atoms, 6 k-points, cell with vacuum, 5 steps): 22 s on 16 vCPUs (AMD EPYC).", "r²SCAN single point, 3 runs: from 6 s (12 atoms, 80 k-points) to 1.9 min (60 atoms, 8 k-points, cell with vacuum) on 4 vCPUs, summing to 2.3 min.", "r²SCAN relaxation in a fixed cell, 7 runs (cell with vacuum): from 13 s (36 atoms, 12 k-points, 5 steps) to 45 s (72 atoms, 8 k-points, 6 steps) on 16 vCPUs (AMD EPYC), summing to 3.5 min.", "r²SCAN single point, 10 runs (cell with vacuum): from 11 s (60 atoms, 6 k-points) to 30 s (84 atoms, 8 k-points) on 16 vCPUs (AMD EPYC), summing to 3.2 min.", "r²SCAN single point, 2 runs: 8 s (12 atoms, 120 k-points) and 22 s (36 atoms, 6 k-points, cell with vacuum) on 4 vCPUs (AMD EPYC).", "r²SCAN single point with band energies, 4 runs (cell with vacuum): from 36 s (60 atoms, 20 k-points, bands at 22 k-points) to 54 s (84 atoms, 8 k-points, bands at 18 k-points) on 16 vCPUs (AMD EPYC), summing to 3.0 min.", "r²SCAN single point with band energies, 2 runs (12 atoms, bands at 1 k-point): 7 s (64 k-points) and 8 s (84 k-points) on 4 vCPUs (AMD EPYC).", "HSE06 single point with band energies (12 atoms, 84 k-points, bands at 1 k-point): 16 s on 16 vCPUs (AMD EPYC).", "HSE06 single point, 4 runs (6 k-points, cell with vacuum): from 29 s (36 atoms) to 83 s (60 atoms) on 16 vCPUs (AMD EPYC), summing to 4.5 min.", "Together these used 8.1 vCPU-hours.", "These runs were for 4 cuts of its faces together."]}}